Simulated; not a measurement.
{"formula": "CaAu2Bi2", "space_group": "P2_1/m", "property": "Bader charges", "method": {"name": "r²SCAN+rVV10, with Bader's analysis of the density", "program": "our DFT code", "known_error": "In our tests on over 100 crystals, our DFT code's and VASP's mean charges of an element differed by 0.01 e in the median, and by about 0.3 e at most, in perchlorates, where our DFT code's match a calculation with all the electrons."}, "notes": ["Sites are numbered by element in the order of the structure's list, and are given only where an element's atoms differ by 0.05 e or more.", "A Bader charge is not an oxidation state: in a salt it's usually smaller, and in an alloy it also counts how the atoms share the space.", "Our own script averages the atoms' charges, and gives any maximum of the density on a bond between two like atoms of a non-metal or metalloid to those atoms.", "Electrons between the atoms, as in an electride, count as an atom's unless the density has a maximum there.", "The values leave out spin–orbit coupling."], "caution": "The crystal's structure or ground state is in some doubt; see the notes after the results.", "values": {"mean_charges_e": {"Ca": 1.45, "Au": -0.76, "Bi": 0.04}, "charges_of_unlike_sites_e": {"Au1": -0.88, "Au2": -0.64, "Bi1": -0.01, "Bi2": 0.09}, "mean_basin_volumes_Å3": {"Ca": 15.3, "Au": 27.7, "Bi": 31.5}}, "structure": {"cell": {"a": 4.945, "b": 4.69, "c": 11.527, "beta": 91.22}, "sites": [["Ca", "2e", 0.2142, 0.25, 0.2813], ["Au", "2e", 0.0438, 0.25, 0.8398], ["Au", "2e", 0.8441, 0.25, 0.4785], ["Bi", "2e", 0.3389, 0.25, 0.6385], ["Bi", "2e", 0.7091, 0.25, 1.0276]], "relaxed_in": "r²SCAN+rVV10", "starting_structure": "a calculated one from the Alexandria database"}, "ground_state": {"method": "r²SCAN+rVV10", "program": "our DFT code", "energy_above_hull_meV_per_atom": 92, "magnetic_order": "none"}, "notes_on_the_results": {"notes": ["The remaining notes are on the crystal's structure and ground state.", "The crystal's relaxation moved far from the starting structure."]}, "run_times": {"this_property": ["Our DFT code, r²SCAN+rVV10 single point with Bader charges (10 atoms, 336 k-points): 20 s on 16 vCPUs (AMD EPYC)."]}}